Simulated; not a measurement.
{"formula": "MgHfNi2Bi2", "space_group": "I-42d", "property": "Seebeck coefficient against doping and temperature", "of": {"carriers": "electrons"}, "method": {"name": "Boltzmann equation at a constant relaxation time, on HSE06's bands with spin–orbit coupling, as our own script fitted them to its levels and r²SCAN's", "program": "The DFT code and BoltzTraP2 26.3.1", "known_error": "In our tests on 16 doped crystals with gaps under 1 eV in r²SCAN, it missed 66 measured coefficients by 20 μV/K in the median, and nine in ten by under 70."}, "notes": ["BoltzTraP2 interpolated the bands from 314 k-points that symmetry leaves distinct, and misses further points near the edges by about 3 meV.", "In an intermetallic compound of a transition metal, HSE06 can make the gap far too wide.", "The undoped values hang on the gap, and the coefficient above all on the assumption that electrons and holes have the same relaxation time.", "Each mass is that of one parabolic band with as many electrons and the same conductivity or Seebeck coefficient. Those are of the electrons alone, and count the undoped crystal's own among them.", "The values without an axis are for grains of all orientations side by side.", "While one sign of carrier conducts, the coefficient depends on how the relaxation time changes with energy, and not on its length. The second set of values has scattering in proportion to the density of states, which in doped crystals missed measurements by more, nearly always falling short, and sometimes had the wrong sign.", "The highest power factor is sought among the dopings of 10¹⁷ to 10²¹ per cm³ that give the coefficient the carriers' own sign, and leave the Fermi level within 0.5 eV of the gap.", "Doping only moves the Fermi level in the static crystal's bands, which is crude at 10²¹ per cm³. Phonon drag and polarons are left out, and whether the crystal can be so doped or so heated isn't calculated.", "The remaining notes are on the crystal's structure and ground state.", "The ground state's two gaps alone don't show whether spin–orbit coupling has inverted the bands.", "Without spin–orbit coupling, the gap in r²SCAN of a compound of Pb, Bi or Po can be far wider than the real one, as it is in PbTe and Bi₂Te₃."], "caution": "Some of these results are doubtful; see the notes after them.", "structure": {"cell": {"a": 6.198, "c": 12.408}, "sites": [["Mg", "4a", 0, 0, 0], ["Hf", "4b", 0, 0, 0.5], ["Ni", "8d", 0.2671, 0.25, 0.125], ["Bi", "8c", 0, 0, 0.2448]], "relaxed_in": "r²SCAN", "starting_structure": "a calculated one from the Open Quantum Materials Database"}, "values": {"net_doping_per_cm3": [1e+18, 1e+19, 1e+20, 1e+21], "seebeck_coefficient_microvolt_per_K": {"300 K": [-547, -396, -212, -66], "600 K": [10, -251, -292, -119], "900 K": [17, -39, -277, -156]}, "seebeck_coefficient_with_scattering_by_density_of_states_microvolt_per_K": {"300 K": [-94, -306, -150, -34], "600 K": [227, 213, -177, -78], "900 K": [153, 159, 57, -108]}, "seebeck_coefficient_by_axis_microvolt_per_K": {"a": {"300 K": [-553, -384, -202, -64], "600 K": [-38, -288, -287, -120], "900 K": [-10, -69, -287, -160]}, "c": {"300 K": [-523, -448, -250, -70], "600 K": [91, -164, -305, -116], "900 K": [68, 22, -252, -144]}}, "conductivity_over_relaxation_time_1e18_per_ohm_m_s": {"300 K": [0.046, 0.44, 4.2, 39], "600 K": [0.57, 0.64, 4.0, 36], "900 K": [2.3, 2.3, 4.2, 34]}, "conductivity_over_relaxation_time_by_axis_1e18_per_ohm_m_s": {"a": {"300 K": [0.056, 0.53, 5.0, 42], "600 K": [0.54, 0.68, 4.5, 39], "900 K": [2.3, 2.3, 4.5, 37]}, "c": {"300 K": [0.027, 0.25, 2.7, 35], "600 K": [0.63, 0.58, 3.1, 31], "900 K": [2.4, 2.3, 3.4, 27]}}, "undoped_seebeck_coefficient_microvolt_per_K": {"300 K": 118, "600 K": 43, "900 K": 23}, "undoped_seebeck_coefficient_with_scattering_by_density_of_states_microvolt_per_K": {"300 K": 436, "600 K": 223, "900 K": 152}, "undoped_seebeck_coefficient_by_axis_microvolt_per_K": {"a": {"300 K": -31, "600 K": -1, "900 K": -3}, "c": {"300 K": 319, "600 K": 115, "900 K": 73}}, "undoped_conductivity_over_relaxation_time_1e18_per_ohm_m_s": {"300 K": 0.019, "600 K": 0.59, "900 K": 2.3}, "undoped_conductivity_over_relaxation_time_by_axis_1e18_per_ohm_m_s": {"a": {"300 K": 0.016, "600 K": 0.55, "900 K": 2.3}, "c": {"300 K": 0.024, "600 K": 0.66, "900 K": 2.4}}, "undoped_carriers_of_each_sign_per_cm3": {"300 K": 1.3e+17, "600 K": 4.6e+18, "900 K": 2.1e+19}, "fermi_level_above_the_conduction_band_bottom_eV": {"300 K": [-0.11, -0.05, 0.02, 0.15], "600 K": [-0.19, -0.15, -0.03, 0.14], "900 K": [-0.23, -0.22, -0.11, 0.11]}, "conductivity_mass_in_electron_masses": {"300 K": [0.64, 0.64, 0.67, 0.72], "600 K": [0.7, 0.7, 0.71, 0.77], "900 K": [0.77, 0.77, 0.77, 0.84]}, "seebeck_mass_in_electron_masses": {"300 K": [2.2, 2.2, 2.3, 2.2], "600 K": [2.3, 2.3, 2.3, 2.2], "900 K": [2.2, 2.2, 2.2, 2.2]}, "highest_power_factor_over_relaxation_time_1e10_W_per_m_K2_s": {"300 K": 23, "600 K": 54, "900 K": 82}, "doping_at_that_power_factor_per_cm3": {"300 K": 3e+20, "600 K": 6e+20, "900 K": 9e+20}, "seebeck_coefficient_at_that_power_factor_microvolt_per_K": {"300 K": -128, "600 K": -154, "900 K": -161}, "gap_of_these_bands_eV": 0.26}, "ground_state": {"method": "r²SCAN", "program": "dft", "energy_above_hull_meV_per_atom": 0, "magnetic_order": "none"}, "notes_on_the_results": {"notes": ["The bands are r²SCAN's, corrected by a fit to HSE06's own levels at 47 k-points. Near the edges the fit misses a point that is left out of it by about 9 meV, on average.", "The bands have a gap of 0.26 eV, against a gap of 0.21 eV in r²SCAN with spin–orbit coupling. HSE06 was made self-consistent on a thin k-mesh, which can widen a narrow gap by about 0.05 eV.", "Within 0.3 eV of their bottom, the conduction bands have minima at a point near k = (0.01, 0, 0.6) (2 valleys) and at a point near k = (0.07, 0, 0.99) (4 valleys, in one spin–orbit branch, 0.21 eV higher). Here k is in the reciprocal axes of the conventional cell. Valleys with a barrier of under 15 meV between them count as one. Where the coupling parts the spins, a valley that is named for a point may lie beside it.", "The undoped crystal's own electrons and holes change the coefficient by 10 μV/K or more up to 10¹⁸ per cm³ at 300 K, up to 10¹⁹ at 600 K and up to 10²⁰ at 900 K, and the second set's often at heavier doping and lower temperature too. Those values, of which some even have their sign reversed, hang on the gap, and on giving electrons and holes the same relaxation time."]}, "run_times": {"this_property": ["r²SCAN+SOC single point with band energies, 10 runs (12 atoms, 75 k-points): from 21 s (bands at 9 k-points) to 96 s (bands at 61 k-points) on 16 vCPUs (Intel Xeon), summing to 9.6 min.", "Gaussian-process model of a hybrid's correction to the bands, 4 runs: 2 to 3 s each on 4 vCPUs (AMD EPYC), summing to 9 s.", "HSE06+SOC single point with band energies, 6 runs (12 atoms, 16 k-points, light settings): from 61 s to 3.5 min (both of those: bands at 6 k-points) on 32 vCPUs, summing to 14 min.", "BoltzTraP2, band interpolation and Boltzmann transport (12 atoms, 20 bands, 314 irreducible k-points): 13 s on 4 vCPUs (AMD EPYC).", "BoltzTraP2, band interpolation and search for valleys (12 atoms, 20 bands, 314 irreducible k-points): 11 s on 4 vCPUs (AMD EPYC).", "Together these used 10 vCPU-hours."]}}